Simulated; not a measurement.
{"formula": "SnS", "space_group": "Cmcm", "property": "self-trapping of a carrier as a small polaron", "of": {"carrier": "hole"}, "method": {"name": "r²SCAN+rVV10 supercell at one k-point, searched from several distortions in PBEsol, with the carrier's self-interaction avoided by taking its energy from an orbital of the distorted, neutral cell and its forces from a run with a twentieth of it", "program": "VASP 6.6.1, with our DFT code for the permittivities", "known_error": "In 34 cases in oxides and halides, of which only three were free holes, it agreed with measurement on whether a carrier traps itself."}, "notes": ["A starting distortion around a single atom was calculated for Sn and S.", "The values leave out spin–orbit coupling.", "The remaining notes are on the crystal's structure and ground state.", "A real form can lie above another if it is made at high pressure or temperature. DFT can also misrank two forms, as r²SCAN puts rutile above anatase, and hcp Co above bcc."], "caution": "Some of these results are doubtful; see the notes after them.", "structure": {"cell": {"a": 4.062, "b": 11.565, "c": 4.063}, "sites": [["Sn", "4c", 0, 0.1251, 0.25], ["S", "4c", 0, 0.3476, 0.25]], "relaxed_in": "r²SCAN+rVV10", "starting_structure": "a measured one from the Crystallography Open Database"}, "values": {"trapping_energy_eV": 0.0}, "ground_state": {"method": "r²SCAN+rVV10", "program": "our DFT code", "energy_above_hull_meV_per_atom": 23, "magnetic_order": "none"}, "notes_on_the_results": {"notes": ["By its imaginary polar vibration the perfect crystal would distort at 0 K, and these numbers are for the undistorted form.", "The supercell has 48 atoms, and its images lie 11.6 Å apart. In that cell, at one mean-value k-point, away from Γ, VASP relaxed five starting distortions with PBEsol, in which none bound the hole, and then the likeliest of them with r²SCAN+rVV10. In r²SCAN+rVV10, at that k-point, the undistorted cell's highest filled orbital is 63% on Sn and 37% on S, counting only what lies within spheres about the atoms.", "No self-trapped hole was found. From the likeliest starting structure it spread too far to count as localised in both functionals, even when the forces that it exerts on the atoms were artificially increased. So the trapping energy is given as 0. A large polaron, wider than the cell, isn't ruled out.", "The remaining notes are on the crystal's structure and ground state.", "The crystal lies 23 meV per atom above another structure of this formula, a measured one (COD 8104281) in space group Pnma.", "In r²SCAN+rVV10, a gap as narrow as this crystal's is often half the real one, or less."]}, "run_times": {"this_property": ["Our DFT code, r²SCAN single point, 2 runs (4 atoms): 4 s (120 k-points) and 5 s (400 k-points) on 4 vCPUs.", "Our DFT code, r²SCAN single point with band energies, 4 runs (4 atoms, 240 k-points): from 3 s (bands at 10 k-points) to 15 s (bands at 239 k-points) on 4 vCPUs, summing to 27 s.", "Our DFT code, r²SCAN DFPT Γ-point phonons, permittivity and Born charges with their ground state (4 atoms, 240 k-points, 750-point k-mesh for the density and further k-points of its own for the field's response): 39 s on 16 vCPUs (AMD EPYC)."]}}